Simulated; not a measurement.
{"formula": "CsCeCo2Br8", "space_group": "R-3", "property": "band gap", "method": {"name": "HSE06, without phonons or spin–orbit coupling", "program": "dft", "known_error": "In our tests on 44 magnetic insulators of 3d metals, HSE06 missed the measured gap, mostly an edge of absorption, by 0.7 eV on average, and was usually too wide."}, "notes": ["The least direct gap is taken within one spin.", "HSE06's band edges were sought on its k-mesh, at points where the ground state's bands lie at or near their edges, and where its own levels pointed to a narrower gap. So a place that symmetry doesn't fix is usually taken from those bands, and is only rough.", "Excitations within a partly filled d shell can absorb light far below this gap.", "Coordinates of k are in the reciprocal axes of the conventional cell.", "The remaining notes are on the crystal's structure and ground state.", "r²SCAN leaves the 4f electron of trivalent Ce at the Fermi level, which can make an insulator a metal. A partly filled 4f shell has several states in r²SCAN, and a calculation can end in one that is up to 0.1 eV per atom above the lowest.", "r²SCAN+U+rVV10 can choose the wrong magnetic order, or give one to a crystal that really has none."], "caution": "The crystal's structure or ground state is in some doubt; see the notes after the results.", "values": {"band_gap_eV": 3.58, "gap_type": "indirect", "valence_top_at": "near k = (0.2, 0.4, 1)", "conduction_bottom_at": "zone-boundary point k = (0, 0.5, 1)", "least_direct_gap_eV": 3.64, "least_direct_gap_at": "near k = (0.2, 0.4, 1)", "sizes_of_the_largest_moments_within_atomic_spheres_μB": {"Co": 2.59, "Ce": 1.01}}, "structure": {"cell": {"a": 6.833, "c": 29.304}, "sites": [["Cs", "3a", 0, 0, 0], ["Ce", "3b", 0, 0, 0.5], ["Co", "6c", 0, 0, 0.2527], ["Br", "6c", 0, 0, 0.3326], ["Br", "18f", 0.0123, 0.3544, 0.5576]], "relaxed_in": "r²SCAN+U+rVV10 (U = 2.3 eV on Co)", "starting_structure": "a calculated one from the Alexandria database"}, "ground_state": {"method": "r²SCAN+U+rVV10", "program": "dft", "energy_above_hull_meV_per_atom": 64, "band_gap_eV": 1.18, "magnetic_order": "ferromagnetic", "kind_of_order_is_decided_in_this_method": false}, "notes_on_the_results": {"notes": ["At their nearest, the two edges' k-points lie 0.18 Å⁻¹ apart.", "Both edges belong to the minority spin.", "The remaining notes are on the crystal's structure and ground state.", "The magnetic order is undecided, since the lowest states are too close to rank with confidence."]}, "run_times": {"this_property": ["HSE06 single point with band energies (12 atoms, 25 k-points, bands at 3 k-points, spin-polarised): 11 min on 16 vCPUs (Intel Xeon)."]}}